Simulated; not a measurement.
{"formula": "Pt2Si", "space_group": "P-62m", "property": "vacancy", "of": {"defect": "Si vacancy", "charge": 0}, "method": {"name": "r²SCAN supercell, relaxed in a fixed cell", "program": "dft", "known_error": "In 25 pure metals the vacancy's energy was 0.3 eV from the measured one on average and up to 1.1 eV off; no alloy or metallic compound was checked, and of magnetic compounds only two oxides, whose O vacancies were 0.3 and 0.9 eV too high."}, "notes": ["An element's sites are numbered in the order in which the structure lists them.", "The values leave out spin–orbit coupling.", "The remaining notes are on the crystal's structure and ground state.", "A real form can lie above another if it is made at high pressure or temperature. DFT can also misrank two forms, as r²SCAN puts rutile above anatase, and hcp Co above bcc."], "values": {"formation_energy_with_its_atom_put_in_its_element_eV": null, "element_as": null, "change_of_net_moment_muB": null}, "structure": {"cell": {"a": 6.473, "c": 3.612}, "sites": [["Pt", "3f", 0.3814, 0, 0], ["Pt", "3g", 0.7238, 0, 0.5], ["Si", "1a", 0, 0, 0], ["Si", "2d", "1/3", "2/3", 0.5]], "relaxed_in": "r²SCAN", "starting_structure": "a calculated one from the Materials Project"}, "ground_state": {"method": "r²SCAN", "program": "dft", "energy_above_hull_meV_per_atom": 122, "magnetic_order": "none"}, "notes_on_the_results": {"notes": ["Its energy isn't settled. Of the 18 atoms over 5.2 Å away, it moves 3 by more than the 0.5 Å that is allowed. The largest such move is Si's 0.90 Å, so the supercell may be too small for it, or the crystal unstable. The crystal itself has a lower form, into which the defect lets it relax. With the atom put back, the supercell of 54 atoms relaxes to 15 meV per atom under the crystal, or 0.80 eV in all. There Si has moved furthest, by 0.90 Å, and to within 0.1 Å the space group is P-3. The electrons or holes that it frees crowd the bands of so small a supercell, which can make its energy far too high. In a supercell of 54 atoms that repeats every 9.7 Å, the calculation gave 2.53 eV for the vacancy on Si2, against Si (space group Fd-3m). The vacancy is set against the supercell relaxed without it, which lies 0.80 eV under the undistorted crystal. A lone vacancy's energy in this crystal may be very different, so nothing here counts as a value. A learned potential (PET-OMat) gave DFT its first guess.", "The remaining notes are on the crystal's structure and ground state.", "The crystal lies 122 meV per atom above another structure of this formula, a measured one (COD 1539010) in space group I4/mmm."]}, "run_times": {"this_property": ["The learned potential PET-OMat, relaxations of a supercell with a vacancy (53 atoms, 2 defect positions): 52 s on 16 vCPUs (AMD EPYC).", "r²SCAN relaxation in a fixed cell, 4 runs (3×3×3 k-mesh): from 36 s (53 atoms, 5 steps) to 93 s (54 atoms, 11 steps) on 16 vCPUs (AMD EPYC), summing to 4.3 min.", "r²SCAN single point, 10 runs: from 22 s (53 atoms, 3×3×3 k-mesh) to 2.3 min (54 atoms, 175 k-points) on 16 vCPUs (AMD EPYC), summing to 9.8 min.", "r²SCAN single point, 2 runs (9 atoms): 6 s (162 k-points) and 90 s (1,050 k-points) on 4 vCPUs.", "Together these used 4.1 vCPU-hours.", "Its runs, timed or not, include those on the perfect crystal, but not any shared ones behind its element's energy."]}}